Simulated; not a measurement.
{"material": "amorphous Zr₇₇Hf₂₃ oxynitride with 24% N", "family": "amorphous high-κ oxides", "design": {"base": "Zr", "second": "Hf", "second_percent": 23, "third": null, "third_percent": 0, "fourth": null, "fourth_percent": 0, "nitrogen": 24}, "nominal_atomic_percent": {"Hf": 8.26, "N": 15.38, "O": 48.72, "Zr": 27.64}, "method": "One cell of this glass, which learned potentials quenched from the melt and DFT then relaxed. One cell's values scatter about the glass's. Springs kept the hot anions from pairing. So fast a quench leaves more disorder than a real glass has, and the composition may really crystallise or unmix. VASP then calculated the cells in r²SCAN+rVV10 at one k-point, without spin. A cell counts as relaxed if no force is over 0.15 eV/Å. A learned potential proposes how the ions follow a strain or a field, and directions in which it slides are pinned. That can leave one cell's modulus a fifth too high. The moduli are Voigt's averages, an upper bound. Neighbours are counted within 1.32 times the cation's usual distance to its three nearest anions, and their means are over the cations. The mean bond length averages each kind of bond's median. The formation energy is from the elements' crystals and molecules, whose runs had their own cutoff and k-meshes, with no correction. The electrons' responses are plain r²SCAN's. The spectrum is of independent electrons on a finer mesh, with the empty bands raised by HSE06's shift. Tauc's line is fitted where α is 30,000 to 200,000 per cm, and no gap is given where it ends well below the cells' lowest transitions. The index is at 633 nm, from ε∞ in a finite field, with that spectrum's dispersion.", "check_against_measurements": {"summary": "Against measurements on dense films and bulk glasses of oxides and oxynitrides, this method's mean error, and its root-mean-square error in a change, were: density 1% low and 5% (45 cases); Young's modulus 18% low and 21% (29 cases); index 1% high and 3% (34 cases); dielectric constant κ 3% low and 37% (76 cases); Tauc gap 13% low and 23% (31 cases, and 1 with no value). Over amorphous materials of all sorts, they were 1% high and 2% for 50 bond lengths, and 1% high and 13% for 53 coordination numbers. No formation energy or thermal conductivity was compared.", "properties": {"density": {"bar": "met", "least_change_taken_as_resolved": "12%"}, "Young's modulus": {"bar": "missed, with an error in a change of 21% (23% among films), against a bar of 11% and 64% for predicting no change", "least_change_taken_as_resolved": "26%"}, "refractive index": {"bar": "missed, with an error in a change of 4.1% among films, against a bar of 3.5% and 19% for predicting no change", "least_change_taken_as_resolved": "7%"}, "dielectric constant κ": {"bar": "missed, with an error in a change of 37% (45% among films), against a bar of 15% and 90% for predicting no change", "least_change_taken_as_resolved": "57%"}, "Tauc gap": {"bar": "missed, with an error in a change of 23%, against a bar of 9% and 39% for predicting no change", "least_change_taken_as_resolved": "26%"}, "mean bond length": {"bar": "missed, with an error in a change of 2.7% among films, against a bar of 2% and 22% for predicting no change", "least_change_taken_as_resolved": "4%"}, "mean coordination number": {"bar": "missed, with an error in a change of 13% (15% among films), against a bar of 10% and 69% for predicting no change", "least_change_taken_as_resolved": "17%"}}}, "known_limit": "In the comparison with measurements, five of nine films with much La or Zr had a calculated κ of 1.6 to 1.8 times the measured one, though two of LaLuO₃ had a third too little. So a rise in κ that comes from adding either may not be real.", "atoms_in_the_cell": {"Hf": 9, "N": 16, "O": 50, "Zr": 28}, "density_g_per_cm3": 6.649, "youngs_modulus_gpa": 156.742, "mean_coordination": 6.351, "mean_bond_length_angstrom": 2.149, "formation_energy_ev_per_atom": -3.147, "static_dielectric_constant": 26.505, "refractive_index": 2.392, "tauc_gap_ev": 3.634, "bulk_modulus_gpa": 147.321, "shear_modulus_gpa": 59.252, "electronic_dielectric_constant": 5.418, "hse06_gap_between_levels_at_gamma_ev": 3.66, "failures": [], "structure_from_the_learned_potential": {"cubic_cell_side_angstrom": 10.905, "positions_angstrom": {"Hf": [[10.875, 0.361, 4.822], [8.983, 6.785, 1.116], [4.994, 3.69, 4.532], [5.786, 8.695, 0.391], [7.917, 8.784, 8.947], [10.767, 6.322, 9.563], [7.892, 0.548, 10.766], [8.727, 0.668, 7.663], [5.048, 10.327, 8.411]], "N": [[10.436, 10.794, 6.818], [6.508, 10.026, 9.835], [1.171, 9.356, 8.657], [7.597, 7.686, 10.696], [3.632, 9.809, 3.925], [9.207, 10.406, 9.354], [6.948, 7.118, 7.979], [10.532, 7.675, 0.134], [8.599, 5.625, 4.984], [5.374, 4.726, 6.257], [9.28, 8.114, 5.838], [7.111, 10.266, 7.222], [1.165, 0.546, 10.286], [1.028, 3.109, 1.815], [8.564, 7.846, 2.92], [8.821, 2.911, 2.618]], "O": [[4.187, 1.636, 4.144], [6.345, 9.781, 3.941], [2.436, 2.714, 9.736], [6.32, 1.734, 0.571], [4.645, 3.454, 8.714], [0.409, 4.338, 9.847], [3.929, 9.153, 9.879], [1.525, 7.223, 6.952], [10.303, 2.385, 4.698], [8.94, 5.365, 10.284], [4.476, 9.884, 1.4], [3.544, 1.409, 1.325], [10.035, 4.887, 7.656], [6.703, 1.555, 3.143], [3.715, 7.004, 5.332], [7.032, 10.225, 1.469], [9.748, 7.549, 8.278], [1.126, 7.306, 4.24], [9.42, 2.352, 10.752], [10.215, 5.725, 2.412], [1.674, 0.998, 3.738], [6.155, 2.255, 5.722], [2.923, 4.097, 4.275], [3.887, 6.13, 8.227], [1.861, 6.491, 9.649], [6.217, 4.14, 10.801], [6.359, 7.538, 5.155], [3.336, 0.254, 7.321], [3.193, 7.321, 2.459], [7.441, 5.423, 1.711], [8.685, 0.105, 4.556], [1.619, 9.55, 1.235], [1.434, 9.816, 5.385], [1.404, 1.665, 6.243], [1.828, 4.407, 7.075], [5.851, 7.558, 2.22], [4.419, 8.652, 7.414], [9.505, 10.68, 1.061], [6.873, 3.979, 3.841], [7.624, 1.918, 8.955], [4.712, 3.6, 2.162], [3.477, 4.631, 0.137], [8.668, 2.554, 6.623], [4.325, 0.83, 9.739], [5.1, 6.779, 10.786], [10.65, 2.211, 8.325], [7.517, 4.608, 8.257], [5.064, 5.676, 3.567], [10.69, 9.743, 3.397], [0.298, 4.867, 4.919]], "Zr": [[7.555, 9.234, 5.552], [5.278, 0.21, 2.805], [2.78, 7.949, 8.541], [1.787, 8.982, 3.184], [5.216, 6.698, 6.827], [2.094, 5.777, 5.483], [10.848, 9.712, 10.637], [7.085, 6.096, 3.607], [10.017, 6.921, 4.168], [6.191, 3.285, 7.443], [0.638, 2.514, 10.801], [6.993, 3.316, 1.78], [0.102, 3.331, 6.47], [4.574, 2.741, 10.689], [9.124, 3.513, 9.117], [6.803, 5.904, 9.9], [3.003, 0.354, 5.304], [4.705, 8.041, 3.835], [2.7, 2.566, 2.802], [10.497, 3.832, 3.066], [2.663, 4.605, 9.066], [4.351, 5.845, 1.571], [0.126, 8.755, 6.897], [8.599, 6.207, 6.928], [1.261, 0.558, 8.135], [8.624, 9.904, 2.708], [8.05, 2.293, 4.532], [3.012, 10.697, 0.131]]}}, "structure_relaxed_by_dft": {"cubic_cell_side_angstrom": 10.899, "positions_angstrom": {"Hf": [[10.868, 0.373, 4.808], [8.999, 6.766, 1.076], [5.004, 3.698, 4.538], [5.77, 8.669, 0.386], [7.951, 8.731, 8.962], [10.768, 6.297, 9.494], [7.857, 0.521, 10.754], [8.728, 0.667, 7.659], [5.055, 10.322, 8.408]], "N": [[10.447, 10.807, 6.808], [6.512, 9.988, 9.83], [1.172, 9.352, 8.644], [7.562, 7.653, 10.681], [3.639, 9.842, 3.914], [9.209, 10.41, 9.343], [6.946, 7.104, 7.977], [10.493, 7.679, 0.056], [8.624, 5.613, 4.943], [5.418, 4.736, 6.26], [9.272, 8.125, 5.81], [7.104, 10.267, 7.226], [1.172, 0.543, 10.286], [1.024, 3.097, 1.821], [8.551, 7.827, 2.877], [8.834, 2.929, 2.637]], "O": [[4.198, 1.66, 4.151], [6.341, 9.788, 3.916], [2.431, 2.689, 9.741], [6.287, 1.691, 0.599], [4.63, 3.452, 8.705], [0.411, 4.329, 9.852], [3.926, 9.148, 9.89], [1.519, 7.202, 6.973], [10.292, 2.391, 4.709], [8.947, 5.362, 10.269], [4.466, 9.841, 1.416], [3.578, 1.388, 1.365], [10.033, 4.908, 7.677], [6.721, 1.557, 3.146], [3.716, 7.028, 5.325], [7.014, 10.2, 1.46], [9.724, 7.538, 8.22], [1.124, 7.31, 4.274], [9.369, 2.345, 10.769], [10.241, 5.739, 2.383], [1.673, 1.028, 3.746], [6.173, 2.261, 5.72], [2.931, 4.12, 4.269], [3.887, 6.114, 8.211], [1.863, 6.473, 9.653], [6.236, 4.082, 10.771], [6.372, 7.546, 5.15], [3.333, 0.259, 7.323], [3.175, 7.344, 2.482], [7.431, 5.416, 1.674], [8.676, 0.122, 4.571], [1.611, 9.547, 1.241], [1.435, 9.825, 5.365], [1.399, 1.678, 6.244], [1.823, 4.405, 7.092], [5.846, 7.531, 2.215], [4.412, 8.653, 7.424], [9.477, 10.664, 1.059], [6.864, 3.989, 3.825], [7.589, 1.897, 8.948], [4.729, 3.615, 2.18], [3.486, 4.59, 0.156], [8.693, 2.59, 6.657], [4.321, 0.819, 9.743], [5.067, 6.749, 10.785], [10.647, 2.213, 8.352], [7.51, 4.6, 8.26], [5.052, 5.696, 3.579], [10.671, 9.733, 3.401], [0.312, 4.86, 4.934]], "Zr": [[7.542, 9.27, 5.539], [5.27, 0.244, 2.766], [2.777, 7.94, 8.562], [1.799, 8.976, 3.194], [5.204, 6.712, 6.815], [2.099, 5.784, 5.489], [10.839, 9.72, 10.645], [7.072, 6.093, 3.578], [10.003, 6.953, 4.145], [6.197, 3.265, 7.458], [0.616, 2.503, 10.804], [6.997, 3.305, 1.771], [0.095, 3.33, 6.484], [4.568, 2.724, 10.676], [9.103, 3.504, 9.127], [6.774, 5.878, 9.907], [3.005, 0.378, 5.297], [4.723, 8.068, 3.827], [2.708, 2.587, 2.803], [10.516, 3.862, 3.087], [2.663, 4.588, 9.062], [4.317, 5.84, 1.595], [0.144, 8.763, 6.861], [8.579, 6.192, 6.906], [1.287, 0.578, 8.139], [8.602, 9.892, 2.707], [8.059, 2.309, 4.53], [3.027, 10.679, 0.16]]}}, "run_times": ["melt and quench on the learned potential PET-MAD-S 1.6 (with VASP's single points, to correct its pressure), 6 runs (95 to 103 atoms): 5,321 to 11,198 s each on 4 vCPUs (AMD EPYC).", "r²SCAN+rVV10 relaxation in VASP, 6 runs (95 to 103 atoms): 570 to 773 s each on 16 vCPUs (AMD EPYC).", "r²SCAN response to a field in VASP, 4 runs (103 atoms): 1,091 to 2,856 s each on 16 vCPUs (AMD EPYC, Intel Xeon).", "r²SCAN+rVV10 force constants in VASP, 4 runs (103 atoms): 451 to 1,231 s each on 16 vCPUs (AMD EPYC, Intel Xeon).", "r²SCAN+rVV10 elastic constants in VASP, 6 runs (95 to 103 atoms): 957 to 1,666 s each on 16 vCPUs (AMD EPYC, Intel Xeon).", "HSE06 levels in VASP, 4 runs (103 atoms): 175 to 405 s each on 16 vCPUs (AMD EPYC, Intel Xeon).", "r²SCAN optical spectrum in VASP, 4 runs (103 atoms): 947 to 1,400 s each on 16 vCPUs (AMD EPYC, Intel Xeon)."]}